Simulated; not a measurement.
{"formula": "CrRuO4", "space_group": "Cmmm", "property": "band gap", "method": {"name": "HSE06, without phonons or spin–orbit coupling", "program": "dft", "known_error": "In our tests HSE06 and r²SCAN disagreed on which magnets are half-metals, as on Co₂MnSi and Co₂FeSi, and we have no test of one spin's gap against measurement."}, "notes": ["HSE06 exaggerates a metal's splitting of the spins, and can make a half-metal of one that really has no such gap, or no moments.", "The calculation keeps the crystal's symmetry, so it could miss a gap that needs orbitals or charges to order, or atoms to pair.", "Spin–orbit coupling, which is left out, can open a gap in a partly filled 4d or 5d shell.", "An atomic sphere holds only a third to three quarters of a 4d or 5d ion's spin.", "The remaining notes are on the crystal's structure and ground state.", "r²SCAN+U can choose the wrong magnetic order, or give one to a crystal that really has none."], "caution": "The crystal's structure or ground state is in some doubt; see the notes after the results.", "structure": {"cell": {"a": 6.368, "b": 6.486, "c": 2.945}, "sites": [["Cr", "2a", 0, 0, 0], ["Ru", "2c", 0.5, 0, 0.5], ["O", "4h", 0.1955, 0, 0.5], ["O", "4i", 0, 0.2987, 0]], "relaxed_in": "r²SCAN+U (U = 1 eV on Cr)", "starting_structure": "a calculated one from the Open Quantum Materials Database"}, "values": {"band_gap_eV": 0.0, "gap_of_one_spin_eV": 2.71, "sizes_of_the_largest_moments_within_atomic_spheres_μB": {"Cr": 2.2, "Ru": 1.44, "O": 0.2}}, "ground_state": {"method": "r²SCAN+U", "program": "dft", "energy_above_hull_meV_per_atom": 7, "band_gap_eV": 0.0, "magnetic_order": "ferrimagnetic"}, "notes_on_the_results": {"notes": ["It is a half-metal in HSE06: the minority spin has a gap of 2.71 eV, with the Fermi level about 0.4 eV above the gap's lower edge.", "In r²SCAN+U it isn't a half-metal.", "The remaining notes are on the crystal's structure and ground state.", "The crystal comes out as a metal with its U, which suits insulators: a U favours moments, and an order of charges or orbitals that would open a gap can be missed.", "The ground state leaves out spin–orbit coupling, which is strong on Ru, and can change or remove the moments, and with them the order and any gap."]}, "run_times": {"this_property": ["HSE06 single point with band energies, 2 runs (6 atoms, 216 k-points, bands at 9 k-points, spin-polarised): 19 to 32 s each on 16 vCPUs (AMD EPYC).", "PBEsol+U single point, 6 runs (6 atoms, 54 k-points, spin-polarised): 4 to 6 s each on 4 vCPUs (AMD EPYC), summing to 33 s.", "PBEsol+U search for the lowest filling of the orbitals (6 atoms, 54 k-points, spin-polarised, light settings): 9 s on 4 vCPUs (AMD EPYC).", "Together these used 16 vCPU-minutes."]}}